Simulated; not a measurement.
{"formula": "PbTiO3", "space_group": "R-3c", "property": "phonon spectrum", "method": {"name": "harmonic phonons by finite displacements in r²SCAN", "program": "Our DFT code for the forces and phonopy 4.13 for the dynamical matrices, with our own scripts for the force constants, their interpolation and the sums", "known_error": "In our tests of r²SCAN, 11 of 136 crystals with a measured structure had an imaginary mode, and in 7 crystals whose lowest mode was at 20i to 73i cm⁻¹, VASP's lay within 9 cm⁻¹ of it. Those tests had phonopy's usual interpolation, and not this one, which hasn't been tested against measurement. It's least sure for the softest sound waves, which it can make too stiff or too soft, above all in layers, chains or molecules."}, "notes": ["The force constants are from frozen waves at 4 distinct wavevectors, on a superlattice that is at least 11 Å across.", "The LO–TO splitting is from Born charges and ε∞ found by perturbation theory in our DFT code with r²SCAN.", "The zone's boundary is listed only where a wave doubles the cell.", "A negative frequency is an imaginary one.", "Wavevectors q are in the reciprocal axes of the conventional cell.", "The vibrations are calculated without spin–orbit coupling, which can shift them with such heavy atoms.", "The remaining notes are on the crystal's structure and ground state.", "A real form can lie above another if it is made at high pressure or temperature. DFT can also misrank two forms, as r²SCAN puts rutile above anatase, and hcp Co above bcc.", "The gap in r²SCAN is typically 20 to 30% too narrow, by our tests."], "caution": "Some of these results are doubtful; see the notes after them.", "structure": {"cell": {"a": 5.567, "c": 13.618}, "sites": [["Pb", "6a", 0, 0, 0.25], ["Ti", "6b", 0, 0, 0], ["O", "18e", 0.4816, 0, 0.25]], "relaxed_in": "r²SCAN", "starting_structure": "a calculated one from the Open Quantum Materials Database"}, "values": {"has_imaginary_modes": true, "most_imaginary_frequency_cm-1": -171, "most_imaginary_at": "Γ", "highest_frequency_cm-1": 800, "optical_frequencies_at_gamma_cm-1": [-171, -170, -170, 28, 28, 58, 64, 64, 85, 102, 103, 103, 247, 247, 259, 378, 381, 381, 398, 399, 399, 436, 436, 478, 482, 482, 800], "frequencies_at_zone_boundary_cm-1": {"q = (0, 1/2, 1)": [-59, -55, 27, 32, 36, 37, 40, 45, 63, 111, 168, 170, 229, 241, 267, 285, 290, 294, 316, 316, 395, 421, 421, 451, 453, 456, 462, 514, 696, 764], "q = (1/2, 0, 1/2)": [21, 21, 28, 28, 46, 46, 130, 130, 160, 160, 189, 189, 271, 271, 274, 274, 282, 282, 329, 329, 337, 337, 455, 455, 467, 467, 470, 470, 752, 752], "q = (0, 0, 3/2)": [31, 31, 31, 31, 45, 45, 146, 146, 146, 146, 201, 201, 272, 272, 272, 272, 280, 280, 334, 334, 334, 334, 451, 451, 470, 470, 470, 470, 752, 752]}, "dispersion_cm-1": {"(ζ, 0, 0)": {"ζ = 0": [-171, -170, 0, 0, 0, 28, 28, 58, 64, 64, 85, 97, 102, 103, 247, 247, 259, 378, 381, 381, 398, 398, 399, 436, 436, 436, 478, 482, 668, 800], "ζ = 3/4*": [-37, -33, 35, 46, 52, 65, 103, 130, 162, 167, 171, 174, 226, 234, 267, 270, 282, 285, 321, 345, 361, 363, 451, 456, 462, 462, 466, 478, 721, 768], "ζ = 3/2": [-59, -55, 27, 32, 36, 37, 40, 45, 63, 111, 168, 170, 229, 241, 267, 285, 290, 294, 316, 316, 395, 421, 421, 451, 453, 456, 462, 514, 696, 764]}, "(ζ, ζ, 0)": {"ζ = 0": [-171, -170, 0, 0, 0, 28, 28, 58, 64, 64, 85, 97, 102, 103, 247, 247, 259, 378, 381, 381, 398, 398, 399, 436, 436, 436, 478, 482, 668, 800], "ζ = 1/3*": [-12, 30, 30, 42, 43, 57, 91, 132, 178, 188, 199, 207, 220, 227, 237, 250, 280, 300, 339, 343, 344, 363, 443, 452, 458, 467, 474, 488, 737, 744], "ζ = 1/2": [-59, -55, 27, 32, 36, 37, 40, 45, 63, 111, 168, 170, 229, 241, 267, 285, 290, 294, 316, 316, 395, 421, 421, 451, 453, 456, 462, 514, 696, 764]}, "(0, 0, ζ)": {"ζ = 0": [-170, -170, 0, 0, 0, 28, 28, 58, 64, 64, 85, 94, 103, 103, 247, 247, 259, 378, 381, 381, 398, 399, 399, 431, 436, 436, 482, 482, 665, 800], "ζ = 3/4*": [-90, -90, 49, 56, 56, 59, 69, 69, 116, 116, 133, 155, 155, 165, 246, 277, 277, 352, 354, 354, 380, 380, 421, 447, 450, 450, 481, 481, 692, 791], "ζ = 3/2": [31, 31, 31, 31, 45, 45, 146, 146, 146, 146, 201, 201, 272, 272, 272, 272, 280, 280, 334, 334, 334, 334, 451, 451, 470, 470, 470, 470, 752, 752]}}, "density_of_states": {"bin_width_cm-1": 40, "percent_of_modes": [6, 12, 4, 7, 7, 7, 6, 8, 7, 5, 3, 16, 2, 0, 0, 0, 0, 2, 3, 2], "percent_imaginary": 4.3}, "mean_frequency_cm-1": null, "zero_point_energy_meV_per_atom": null, "vibrational_entropy_J_per_K_mol_atoms": null, "isochoric_heat_capacity_J_per_K_mol_atoms": null}, "measured": ["Measured on PbTiO3 (tetragonal, P4mm): highest zone-centre phonon 794 cm⁻¹ (single crystal, A1(LO3) mode, Raman)."], "ground_state": {"method": "r²SCAN", "program": "our DFT code", "energy_above_hull_meV_per_atom": 29, "magnetic_order": "none"}, "notes_on_the_results": {"notes": ["For the interpolation, each force constant, apart from the dipoles' part, which is summed by Ewald's method, is shared among its pair's periodic images, with weights that fall as the seventh power of their distance, and the shares are then adjusted to meet Born and Huang's conditions of rotational invariance and zero stress. That leaves the modes at the superlattice's own wavevectors as they were calculated.", "There are imaginary modes at 2 of the 4 wavevectors that were calculated. The lowest calculated mode is 171i cm⁻¹ at Γ. It has 78% of its kinetic energy on O and 17% on Ti, and moves the atoms mostly along c. O moves furthest. So the crystal would distort at 0 K, unless zero-point motion prevents it. Heat can make such a structure stable, which harmonic phonons can't show.", "The optical frequencies at Γ are without the shift of the longitudinal modes, which takes none above the highest.", "The sums over the modes don't count as values, since they need every mode to be real. With every imaginary mode, which is 4.3% of all, taken as a real one of the same size, the sums over the zone give a mean frequency of 277 cm⁻¹, a zero-point energy of 51.5 meV per atom, and at 298 K an entropy of 28.8 and a heat capacity of 20.8 J/(K·mol of atoms). The lowest gap in the spectrum runs from 514 to 665 cm⁻¹.", "The dispersion's lines are in the reciprocal axes of the conventional cell, and run from Γ up to the wave that doubles the primitive cell. A point with * is interpolated, which is least sure for the lowest branches, and can make a real mode imaginary, or an imaginary one real. At ζ = 0 the longitudinal modes have their shift for that direction.", "The remaining notes are on the crystal's structure and ground state.", "The crystal lies 29 meV per atom above another structure of this formula, a measured one (COD 2107521) in space group P4mm."]}, "run_times": {"this_property": ["Our DFT code, r²SCAN single point, 9 runs (10 atoms, 6×6×6 k-mesh): 10 to 40 s each on 4 vCPUs (AMD EPYC), summing to 5.0 min.", "Our DFT code, r²SCAN single point, 21 runs (20 atoms, 108 k-points): 9 to 19 s each on 16 vCPUs (AMD EPYC), summing to 5.3 min.", "Our DFT code, r²SCAN DFPT permittivity and Born charges with their ground state (10 atoms, 5×5×5 k-mesh, further k-points of its own for the field's response): 10 s on 16 vCPUs (AMD EPYC).", "phonopy, phonon spectrum and thermal properties from given force constants (10 atoms): 2 s on 4 vCPUs (AMD EPYC).", "phonopy, phonon spectrum and thermal properties from given force constants (10 atoms): 10 s on 1 vCPU (Intel Xeon).", "phonopy, phonon density of states from given force constants (10 atoms): 3 s on 1 vCPU (Intel Xeon).", "phonopy, phonon dispersion from given force constants (10 atoms): 1 s on 1 vCPU (Intel Xeon).", "Together these used 1.8 vCPU-hours."]}}